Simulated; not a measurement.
{"formula": "Au3Zn4", "space_group": "R-3m", "property": "Mössbauer parameters", "of": {"nucleus": "197Au"}, "method": {"name": "r²SCAN", "program": "dft", "known_error": "Those of linear gold(I) were 11 to 38% too small, and those of square-planar gold(III) up to 1.9 mm/s off, most of all where the measured one is near zero."}, "notes": ["Spin–orbit coupling is left out, which can move the gradients at and beside Au. In our tests it moved some heavy elements' by next to nothing, and Bi's in Bi₂Se₃ by over half.", "The line was fitted to shifts from −1.47 to +2.45 mm/s, so one outside that range may be further off."], "caution": "Some of these results are doubtful; see the notes after them.", "structure": {"cell": {"a": 4.368, "c": 21.203}, "sites": [["Au", "3a", 0, 0, 0], ["Au", "6c", 0, 0, 0.2481], ["Zn", "6c", 0, 0, 0.1282], ["Zn", "6c", 0, 0, 0.3807]], "relaxed_in": "r²SCAN", "starting_structure": "a calculated one from the Alexandria database"}, "values": {"sites": {"Au1": {"isomer_shift_mm_per_s": null, "quadrupole_splitting_mm_per_s": -0.05, "Vzz_1e21_V_per_m2": -0.45, "asymmetry": 0, "Vzz_axis": "along c (towards a neighbouring Zn)"}, "Au2": {"isomer_shift_mm_per_s": null, "quadrupole_splitting_mm_per_s": -0.17, "Vzz_1e21_V_per_m2": -1.58, "asymmetry": 0, "Vzz_axis": "along c (towards a neighbouring Zn)"}}}, "ground_state": {"method": "r²SCAN", "program": "dft", "energy_above_hull_meV_per_atom": 8, "magnetic_order": "none"}, "notes_on_the_results": {"notes": ["The parameters are for atoms at rest. Velocities are for the γ ray of 77.3 keV. The splitting has the sign of eQVzz, for the ground level's tabulated quadrupole moment Q of +547 mb (Stone, IAEA, INDC(NDS)-0833, 2021). A site's number counts its element's sites in the structure's order.", "At Au1 the isomer shift comes out as +1.51 mm/s.", "At Au1, a coarser mesh of k-points changes the quadrupole splitting by 0.01 mm/s.", "At Au2 the isomer shift comes out as +3.68 mm/s.", "At Au2, a coarser mesh of k-points changes the quadrupole splitting by 0.02 mm/s.", "By Löwdin's projections in the DFT code, Au1's d orbitals hold 9.78 electrons, and dxy + dx²−y² − (dxz + dyz)/2 − dz² is +0.01, with z along the axis of Vzz; Au2's d orbitals hold 9.78 electrons, and dxy + dx²−y² − (dxz + dyz)/2 − dz² is 0.00, with z along the axis of Vzz. These counts move charge from anions to cations, so they compare only between sites with like neighbours, and to about 0.03 electron. A positive imbalance makes Vzz more positive, but uneven p orbitals, which aren't counted, often outweigh it.", "The isomer shift is against a source in Pt, from the density at the nucleus by a straight line that is fitted to the measured shifts of 12 sites. It misses those by nearly a fifth of their range, so the shift isn't given as a value."]}, "run_times": {"this_property": ["r²SCAN single point with electric field gradients (7 atoms, 4,000 k-points): 50 s on 4 vCPUs (Intel Xeon).", "r²SCAN single point with electric field gradients on a coarser k-mesh as a check (7 atoms, 1,728 k-points): 16 s on 4 vCPUs (Intel Xeon).", "r²SCAN single point (7 atoms, 864 k-points): 31 s on 4 vCPUs (Intel Xeon).", "Together these used 6.5 vCPU-minutes."]}}